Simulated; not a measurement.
{"formula": "TiSnO4", "space_group": "I4_1md", "property": "point defect", "of": {"defect": "interstitial Ti"}, "method": {"name": "HSE06 supercell at one k-point, with the atoms held where r²SCAN left them after a search in PBEsol, and corrected for its size", "program": "VASP 6.6.1, with our DFT code for the band gap and the permittivities, and pydefect 0.10.1 for the correction", "known_error": "This sort of defect wasn't checked systematically, but donors' levels deeper than 0.1 eV were 0.3 eV from measured ones on average, and anion vacancies' 0.5 eV."}, "notes": ["Charges from +4 to +2 were calculated, in a supercell of 96 atoms whose images lie 11.2 Å apart. There, at one mean-value k-point, away from Γ, VASP relaxed nine defect structures with PBEsol, and then, with r²SCAN, the best at each charge that the defect held. A relaxation stops, often at its first step in the second functional, once it is predicted to gain under 4 meV more in the first or 8 meV in the second, and that gain is counted. One that runs out of steps may have up to 50 meV left. The size correction (after Kumagai and Oba) uses a static permittivity of 26 to 137 by axis.", "Each charge's spin was chosen at a k-point that splits degenerate levels, and in PBEsol unless another came close there, so a higher one may be the true one. Only its likeliest places were calculated, so a lower one may have been missed. Only the nearest neighbours are listed, so longer bonds may be left out.", "In such a compound of Ti, HSE06's gap may be too wide as well as too narrow, and the levels' depths err with it.", "The remaining notes are on the crystal's structure and ground state.", "The gap in r²SCAN is typically 20 to 30% too narrow, by our tests."], "caution": "Some of these results are doubtful; see the notes after them.", "structure": {"cell": {"a": 6.618, "c": 6.177}, "sites": [["Ti", "4a", 0, 0, 0], ["Sn", "4a", 0, 0, 0.4978], ["O", "8b", 0, 0.1932, 0.7589], ["O", "8b", 0, 0.1965, 0.2363]], "relaxed_in": "r²SCAN", "starting_structure": "a calculated one from the Alexandria database"}, "values": {"host_band_gap_eV": 3.44, "stable_charges": null, "transition_levels": [{"charges": "+4/+3", "above_valence_band_eV": 2.85, "below_conduction_band_eV": 0.58}, {"charges": "+3/+2", "above_valence_band_eV": null, "below_conduction_band_eV": null}, {"charges": "+2/+1", "above_valence_band_eV": null, "below_conduction_band_eV": null}, {"charges": "+1/0", "above_valence_band_eV": null, "below_conduction_band_eV": null}]}, "ground_state": {"method": "r²SCAN", "program": "our DFT code", "energy_above_hull_meV_per_atom": 49, "magnetic_order": "none"}, "notes_on_the_results": {"notes": ["VASP then ran HSE06 on five of the defect's structures and on the perfect cell, with the atoms held. Those are the states that were stable in r²SCAN or might become so, with any other spin that lay lowest in PBEsol but that neither of the two could hold, and the hybrid hasn't tested any other charge. The valence-band top is the perfect cell's highest level, moved by r²SCAN's step from its k-point to the true top, and the gap of 3.4 eV is HSE06's by our DFT code. These values leave out spin–orbit coupling, which hardly changes the ground state's gap.", "As the Fermi level rises through the gap, the defect's charge seems to go from +4 to +3, then +2, then +1, then 0. (+4/+3) lies 2.85 eV above the valence-band top and 0.58 eV below the conduction-band bottom. (+3/+2) isn't settled: at a charge of +2, a further electron may well be held like the one before it, but this method can't show by how much. (+2/+1) isn't settled: at a charge of +2, a further electron may well be held like the one before it, but this method can't show by how much. (+1/0) isn't settled: at a charge of +1, a further electron may well be held like the one before it, but this method can't show by how much. It isn't known whether the defect can turn negative.", "Counting from the valence-band top, the study from r²SCAN's energies, in the same gap, has (+4/+3) at 2.83 eV; (+3/+2) not settled; (+2/+1) not settled; (+1/0) not settled. That study's energy at a charge of +3 isn't plain r²SCAN's, whose self-interaction tends to spread a carrier. The trapped electron's energy is taken from its orbital, as calculated in the same structure without that carrier. Not all of that study's levels are settled.", "At a charge of +4, it has 6 O at 1.85 to 2.02 Å. At a charge of +3, with one unpaired electron and 92% of the atoms' spin on two Ti, it has 6 O at 1.89 to 2.09 Å.", "With self-interaction taken out, the study in r²SCAN traps an electron 0.60 eV from the conduction-band bottom, at a charge of +3. Methods can differ by half an eV or more on such a carrier, even on one structure.", "Where Ti has a partly filled d or f shell, its levels are less sure, since its structures and spins come from semilocal functionals, and a hybrid too can misplace such a shell. At a charge of +2 a state with two unpaired electrons lay lowest in PBEsol, but had some of its charge in a band. So the one that was kept, with no unpaired electrons, may be an excited state, and that charge more stable than it seems.", "These further numbers aren't settled. Another state at a charge of +2 isn't counted, since a carrier is held only weakly or loosely, and a distortion that wasn't calculated might trap it. If it is counted, then by HSE06's own states, at +4, +3 and +2, (+3/+2) lies 0.03 eV inside the conduction band, and the uncounted state at a charge of +2 misses being stable by 0.03 eV. The energy of so spread an electron depends on the cell. At its one k-point, the perfect crystal's lowest empty level lies 0.29 eV above the conduction-band bottom, and the electron gains up to 0.12 eV by exchange with itself.", "The remaining notes are on the crystal's structure and ground state.", "Another structure of this formula, one from the Materials Project in space group Cmmm, lies 24 meV per atom below the crystal."]}, "run_times": {"this_property": ["Our DFT code, r²SCAN single point (12 atoms, 4×4×4 k-mesh): 8 s on 4 vCPUs (AMD EPYC).", "Our DFT code, HSE06 single point (12 atoms, 4×4×4 k-mesh): 14 s on 16 vCPUs (AMD EPYC).", "Our DFT code, r²SCAN single point with band energies (12 atoms, 5×5×5 k-mesh, bands at 4 k-points): 9 s on 4 vCPUs (AMD EPYC).", "Our DFT code, r²SCAN DFPT Γ-point phonons, permittivity and Born charges with their ground state (12 atoms, 5×5×5 k-mesh, further k-points of its own for the field's response): 26 s on 16 vCPUs (AMD EPYC).", "Our DFT code, r²SCAN DFPT Γ-point phonons with their ground state (12 atoms, 8×8×8 k-mesh): 53 s on 16 vCPUs (AMD EPYC).", "pydefect, finite-size charge corrections, 24 runs: 2 to 4 s each on 4 vCPUs, summing to 53 s.", "Its runs, timed or not, include those on the perfect crystal, and the semilocal search for the defect's structures."]}}